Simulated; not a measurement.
{"film": "amorphous In–Ga–Zn oxide (In:Ga:Zn = 1:3:6)", "defect": "an oxygen vacancy", "series": "Oxygen vacancies in amorphous In–Ga–Zn oxide (In:Ga:Zn = 1:3:6), from site to site", "method": "Plane-wave PAW DFT in our DFT code, at the one k-point (¼, ¼, ¼) and at the film's own fixed lattice. r²SCAN found the structures, with the middle of a smooth cutoff at 330 eV in the searches and then at 540 eV. HSE06, DD-PBE0 and HISS are single points at those structures, at 510 eV. DD-PBE0 has 1/ε∞ = 0.288 of exact exchange, by the film's calculated ε∞, and HISS is a double range-separated hybrid. An even number of electrons was relaxed without spin, and then tested for a lower magnetic state in r²SCAN, but in the hybrids only at saddles with a narrow gap. \"HSE06, relaxed\" is no single point, but has each structure converged again in HSE06. At each charge DFT relaxed starting structures about the site, and for a full shell that stayed there a learned potential proposed more. The lowest form at the site was taken, which needn't be the lowest in the cell. Where hops were searched, it then settled, step by step, into any lower minimum that it reaches with its electrons kept, either over less than 0.2 eV or, if that minimum is no hop away, by a way no higher than its lowest hop. Values are for the settled form unless they say otherwise. A vacancy lies at that O site of the perfect film which is left over when all O are matched to those by the least movement, so it can move while trapped electrons stay on some of the same metals. An ionised one often settles at another site, and its main level then includes that move. Annealing, which wasn't done, would let an ionised one find lower sites and the glass close up further about it, and so raise its levels. A formation energy has the Fermi level at the conduction edge, counts O from ½O₂ and H from ½H₂ at rest, and has Kumagai and Oba's correction for a charge's images. A level (q/q′) is the Fermi level at which those charges tie. Levels are counted from the same method's conduction edge in the perfect cell, with its atoms at rest, so a negative one is in the gap and a positive one in the band. That edge is at Γ, from a 2×2×2 mesh. Electrons that spread over more than a quarter of the atoms are the band's, and give no value. Atoms' shares and charges, lengths and harmonic wavenumbers are r²SCAN's. A free energy adds the ideal gas and three modes for each atom that comes or goes, and no other change in the film's vibrations or edges. To see whether the glass itself had relaxed, each full shell's form was undone, with any missing O put back in the best of up to 25 holes. A form one hop away wasn't, and may include such a gain. It's the end of one of the lowest few hops, and others may end lower. In, Ga and Zn count as bonded to O within 2.65, 2.35 and 2.5 Å, and to H within 2.45, 2.2 and 2.25. A bond to O is broken or made if it passes that by 0.15 Å on both sides. Coordinates are in Å from the O, the vacant site, the H or the middle of two H.", "film's_making": "The film is modelled by 8 cubic, periodic and stoichiometric cells of 154 atoms, with no surface and no hydrogen of their own. A learned potential cooled each from a melt, at 10 K/ps from 1,900 to 700 K, at no pressure. r²SCAN relaxed the cells to zero pressure, though a cube keeps a shear stress of about 1 GPa, and aged them: it put a vacancy (neutral, and +2) or a proton at each O, or a hydride beside each metal atom, relaxed, undid that and relaxed again, and kept any form that was over 0.04 eV lower with no O–O or metal–metal bond. A wider search can still find lower ones. A sputtered or ALD film isn't made so, and its structure may differ.", "known_errors": "At 34 sites r²SCAN's search was repeated with twice the effort and another seed. Of their 60 forms, 49 kept their energy within 0.05 eV. Seven came out lower, by up to 0.4 eV (about 30% of r²SCAN's gap), and four higher, by up to 0.75. Forms in five compositions were relaxed again in cells eight times as large, in r²SCAN at the lower cutoff and with no new search. Some bare vacancies then gave their electrons to the band, and fell by 0.4 to 1.5 eV (30% of r²SCAN's gap or more), so the small cell can hold forms that a film wouldn't. They were all three neutral ones whose filled level lay within 0.3 eV of the conduction edge, three of 13 from there to 0.7, and seven of nine at +1 within 0.6, but none of 13 deeper forms. With electrons kept at the defect, 39 levels moved by 0.05 eV (root mean square; 4% of that gap), and 81 formation energies by 0.06, but 20 others, in which more than five atoms move over 0.5 Å, by 0.18 (15%). At the same structures, 16 r²SCAN levels differed in VASP by 0.04 eV, and 40 formation energies by 0.07 (root mean squares; 3 and 5% of the gap). From each method's conduction edge, 29 levels lay on average 0.57 eV higher in r²SCAN than in the RPA with G₀W₀'s edge, and 0.40 higher in HSE06 (19 and 14% of G₀W₀'s gap). DD-PBE0's and HISS's differed from the RPA's by 2 and 5% of it (root mean squares), though their gaps are 17% wider. Where the ionised vacancy barely stays at its site, how far it settles depends on the search. ", "lab_check": "We found no measured thermodynamic level or formation energy of this defect in an amorphous film, so those and their trends with composition are unchecked. In crystalline ZnO, each method makes the vacancy deep, with no stable +1 charge, as is observed. Its filled level's depth there was 32% (1.0 eV) less than its absorption peak's energy in HSE06, which misses our bar of 0.8 eV, and 9 to 11% less in DD-PBE0 and HISS. With no bar set, 53 neutral vacancies' filled levels in amorphous InGaZnO₄ were compared with the mean optical depths of states in two sorts of transistor, which were put down to vacancies only by comparison with DFT. On average HSE06's were 17 and 31% too shallow, DD-PBE0's 36 and 13% too deep, and HISS's within 15%. HSE06's gap of amorphous InGaZnO₄ is 21% under measured ones, and DD-PBE0's and HISS's are 8 to 9% over.", "cell": {"atoms": "In7 Ga21 Zn42 O84", "side_Å": 12.36, "film's_density_g/cm³": 5.44}, "site": "cell 5, site 107 (Ga2Zn), an O that was chosen at random, apart from its cell's others", "that_O_in_the_perfect_film": {"its_metals_(and_how_many_O_each_has)": "Ga at 1.83 Å (4 O), Ga at 1.85 Å (4 O), Zn at 2.36 Å (5 O)", "Bader_charge_e": -1.29, "electron's_potential_energy_over_the_mean_at_O_eV": 0.32, "atoms_within_3.5_Å_xyz": "O 0.00 0.00 0.00; Ga -1.41 1.04 -0.54; Ga 1.07 -0.51 -1.42; Zn 0.32 -0.18 2.33; O -0.59 2.46 -1.48; O 1.85 -1.31 1.91; O 0.18 -1.78 -2.39; O 2.52 1.71 0.39; O -2.31 1.97 0.78; O 1.39 0.86 -2.70; O 2.87 -0.94 -0.95; O -2.85 0.24 -1.39; Zn 3.07 -0.08 0.90; O -1.28 0.80 2.95; O -0.59 -2.95 1.69"}, "cell's_gap_eV": {"r²SCAN": 1.35, "HSE06": 2.53, "DD-PBE0": 3.6, "HISS": 3.42, "HSE06, relaxed": 2.58}, "calculated_static_permittivity_in_the_correction": 11.7, "charges": [{"charge": "+2", "starting_structures": "28, of which 4 went to another place or bonding", "film's_change": {"furthest_move": "Ga by 1.40 Å", "move_over_0.5_Å": "1 Ga, 4 O and 2 Zn", "bonds_broken": "1 Ga–O and 5 Zn–O", "bonds_made": "2 Ga–O and 1 Zn–O"}, "atoms_within_3.5_Å_xyz": "Ga -1.52 1.27 -0.16; O -1.10 0.93 1.66; Zn 0.38 -0.11 2.49; O -0.33 2.34 -1.12; O 2.31 1.57 0.39; O 1.77 -1.27 1.88; O -2.28 0.58 -1.71; O 0.07 -1.79 -2.43; Zn 2.99 -0.20 0.73; O 1.39 0.77 -2.74; Ga 1.75 -1.08 -2.50; O 3.00 -1.06 -1.12; Zn -0.86 1.48 -2.92; O -0.62 -2.89 1.72; Zn 2.47 1.96 -1.49", "formation_energy_eV": {"r²SCAN": 3.38, "HSE06": 3.67, "DD-PBE0": 4.59, "HISS": 4.61, "HSE06, relaxed": 3.71}, "of_which_the_images'_correction_in_r²SCAN_eV": 0.51}, {"charge": "+1", "starting_structures": "9, of which 3 gave electrons to the conduction band", "trapped_electrons": {"of_the_highest_filled_level": "Ga with 3 O has 44% (and gains 0.54 e)"}, "film's_change": {"furthest_move": "Ga by 1.35 Å", "move_over_0.5_Å": "1 Ga, 1 Zn and 1 O", "bonds_broken": "2 Zn–O", "bonds_made": "1 Ga–O"}, "trapped_electrons'_Kohn–Sham_level_eV": {"r²SCAN": -0.64, "HSE06": -1.17, "DD-PBE0": -2.11, "HISS": -1.72, "HSE06, relaxed": -1.23}, "formation_energy_eV": {"r²SCAN": 3.86, "HSE06": 3.98, "DD-PBE0": 4.44, "HISS": 4.46, "HSE06, relaxed": 3.99}, "of_which_the_images'_correction_in_r²SCAN_eV": 0.14}, {"charge": "0", "starting_structures": "32, of which 5 gave electrons to the conduction band", "trapped_electrons": {"of_the_highest_filled_level": "Ga with 3 O has 17% (and gains 0.66 e), Ga with 3 O has 16% (and gains 0.54 e)", "closest_of_those_metals": "Ga–Ga at 2.37 Å, against 3.05 in the perfect film"}, "film's_change": {"furthest_move": "Zn by 1.95 Å", "move_over_0.5_Å": "2 Zn, 5 O, 1 Ga and 1 In", "bonds_broken": "1 Ga–O and 6 Zn–O", "bonds_made": "1 In–O, 1 Ga–O and 3 Zn–O"}, "atoms_within_3.5_Å_xyz": "Ga 0.32 -0.35 -0.83; O 1.15 -1.00 0.80; Ga -1.53 1.11 -0.69; Zn 0.27 -0.13 2.37; O 1.28 0.73 -2.34; O 0.22 -1.71 -2.21; O 2.41 1.66 0.28; Zn 3.00 -0.15 0.70; O -0.75 2.60 -1.63; O -2.40 2.02 0.67; O -1.34 0.91 2.88; O -2.95 0.32 -1.61", "trapped_electrons'_Kohn–Sham_level_eV": {"r²SCAN": -1.24, "HSE06": -2.04, "DD-PBE0": -3.03, "HISS": -2.73, "HSE06, relaxed": -2.05}, "formation_energy_eV": {"r²SCAN": 3.85, "HSE06": 3.66, "DD-PBE0": 3.69, "HISS": 3.78, "HSE06, relaxed": 3.65}}], "level_(+2/0)_from_the_conduction_edge_eV": {"r²SCAN": 0.24, "HSE06": -0.01, "DD-PBE0": -0.45, "HISS": -0.41, "HSE06, relaxed": -0.03}, "stable_charge_at_the_conduction_edge,_before_any_hop": {"r²SCAN": "+2", "HSE06": "0", "DD-PBE0": "0", "HISS": "0", "HSE06, relaxed": "0"}, "those_methods_agree_on_it": false, "levels_with_every_charge_at_the_chosen_site_eV": {"(+2/+1)": {"r²SCAN": 0.48, "HSE06": 0.31, "DD-PBE0": -0.15, "HISS": -0.15, "HSE06, relaxed": 0.28}, "(+1/0)": {"r²SCAN": -0.01, "HSE06": -0.32, "DD-PBE0": -0.75, "HISS": -0.68, "HSE06, relaxed": -0.35}}, "correlation_energy_U_there,_the_second_electron's_level_less_the_first's_eV": {"r²SCAN": -0.48, "HSE06": -0.63, "DD-PBE0": -0.6, "HISS": -0.54, "HSE06, relaxed": -0.63}, "notes": ["At charge +2, the film doesn't go back once the defect is undone, but in r²SCAN stays 0.80 eV over where it began."], "note_on_the_runs": "A run of rough relaxations has up to four, with the time of all and the steps of the longest.", "run_times": ["rough r²SCAN relaxations of a search, in our DFT code, 40 runs (153 to 154 atoms): 38 to 651 s each on 8 vCPUs (AMD EPYC).", "relaxations with a learned potential, and not DFT, 2 runs (153 atoms): 5 to 6 s each on one shared H100.", "r²SCAN relaxation and single point, in our DFT code, 4 runs (153 to 154 atoms): 153 to 214 s each on 8 vCPUs (AMD EPYC, Intel Xeon).", "single points in HSE06, DD-PBE0, HISS, with the search for lower states, in our DFT code, 3 runs (153 to 154 atoms): 36 to 73 s each on one H200.", "HSE06 relaxation and single point, in our DFT code, 3 runs (153 to 154 atoms): 18 to 19 s each on one H200.", "rough r²SCAN relaxations of a search, in our DFT code, 8 runs (153 to 154 atoms): 81 to 713 s each on 4 vCPUs (AMD EPYC, Intel Xeon).", "single points in HSE06, DD-PBE0, HISS, with the search for lower states, in our DFT code (153 atoms): 2,031 s on 16 vCPUs (AMD EPYC).", "HSE06 relaxation and single point, in our DFT code (153 atoms): 2,209 s on 16 vCPUs (Intel Xeon).", "the molecule O₂ in each method, in our DFT code (2 atoms): 270 s on 8 vCPUs (AMD EPYC).", "r²SCAN force constants by finite differences, in our DFT code (154 atoms): 215 s on 8 vCPUs (AMD EPYC).", "r²SCAN relaxation and single point, in our DFT code (154 atoms): 11 s on one H200.", "single points in r²SCAN, HSE06, DD-PBE0, HISS, with the search for lower states, in our DFT code (154 atoms): 94 s on one H200.", "single points in HSE06, with the search for lower states, in our DFT code (154 atoms): 34 s on one H200."]}